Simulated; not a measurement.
{"formula": "Cs2MnSe2", "space_group": "Ibam", "property": "orbital make-up of the electronic states", "method": {"name": "r²SCAN+rVV10, with Löwdin's projections of the states", "program": "our DFT code", "known_error": "In our tests on 61 crystals, our DFT code and VASP agreed within 0.05 eV on a centre and 1 point on a share nine times in ten, but another choice of orbitals often changes a share by 10 to 60% of itself, and typically moves a centre by 0.1 eV, or by 0.3 for an early metal's d and 0.7 for a metal's p."}, "notes": ["Our DFT code projects the states on free atoms' orbitals, made orthogonal by Löwdin's method, and our own script averages over energy, so counts and shares are approximate.", "A shell's centre is the mean energy of the middle 80% of its filled states, over all its element's atoms, and its marks are the means around their 10% and 90% points. Its count includes its share of the bonds, so a formally empty shell has one too.", "Energies are from the valence-band top, and states are counted down to −12 eV, or −17 for Cs 5p and Se 4p. A shell may have gaps between its marks, so its centre is a mean and needn't be a level. Weight in a distant band can pull a mark far out, and the centre too.", "The shares of the highest filled and the lowest empty state are means over any states that are degenerate with them. Those within 0.3 eV can differ, since a flatter band nearby can outweigh that state.", "The empty d shell of Cs isn't projected on, so the other atoms' shares take in part of that weight.", "These states are calculated without spin–orbit coupling, which would split Cs 5p and Se 4p.", "The remaining notes are on the crystal's structure and ground state.", "Without a U, the gap in r²SCAN+rVV10 of a compound with moments on an open d shell can be several times too narrow.", "r²SCAN+rVV10 can choose the wrong magnetic order, or give one to a crystal that really has none."], "caution": "Some of these results are doubtful; see the notes after them.", "structure": {"cell": {"a": 7.535, "b": 14.323, "c": 6.596}, "sites": [["Cs", "8j", 0.1612, 0.3512, 0], ["Mn", "4a", 0, 0, 0.25], ["Se", "8j", 0.1796, 0.0972, 0]], "relaxed_in": "r²SCAN+rVV10", "starting_structure": "a measured one from the Crystallography Open Database"}, "values": {"filled_shells": {"Cs 5p": {"electrons_per_atom": 6.0, "centre_eV": -8.63, "lower_mark_eV": -9.0, "upper_mark_eV": -8.4}, "Mn 3d": {"electrons_per_atom": 5.4, "centre_eV": -2.28, "lower_mark_eV": -3.1, "upper_mark_eV": -0.4}, "Se 4p": {"electrons_per_atom": 5.2, "centre_eV": -1.64, "lower_mark_eV": -3.2, "upper_mark_eV": -0.3}}, "shares_within_0.3_eV_of_the_valence_band_top_percent": {"Se 4p": 66, "Mn 3d": 27, "the rest": 6}, "shares_within_0.3_eV_of_the_conduction_band_bottom_percent": {"Mn 3d": 35, "Se 4p": 2, "the rest": 63}, "shares_of_the_highest_filled_state_percent": {"Se 4p": 72, "Mn 3d": 23, "the rest": 5}, "shares_of_the_lowest_empty_state_percent": {"Mn 3d": 3, "the rest": 97}}, "ground_state": {"method": "r²SCAN+rVV10", "program": "our DFT code", "energy_above_hull_meV_per_atom": 0, "magnetic_order": "antiferromagnetic"}, "notes_on_the_results": {"notes": ["The highest energy at which Cs 5p holds most of the states is −8.30 eV, and the next band begins 4.60 eV above that.", "The rest of the states lies in shells that aren't named, such as most elements' outer s, or in no orbital, as between the atoms. At the conduction-band bottom it is so large that the named shells are a poor description. Most metals' empty p shells aren't projected on, so their neighbours' counts and shares take in part of that weight."]}, "run_times": {"this_property": ["Our DFT code, r²SCAN+rVV10 single point with density of states (10 atoms, 5×5×5 k-mesh, 10×10×10 k-mesh for the density of states, spin-polarised): 1.8 min on 16 vCPUs (AMD EPYC)."]}}